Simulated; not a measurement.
{"subject": "Segregation of B to the coherent interface of Ir(111) with Ru(0001)", "series": ["Guests at the coherent interface of Ir(111) with Ru(0001), in which the guest changes", "B at the interfaces of Ir (fcc), in which the other material or the faces that meet changes"], "method": "Plane-wave PAW r²SCAN, at a cutoff of 570 eV, with no spin–orbit coupling, zero-point energy or entropy. The periodic cell has 120 sites and one guest for every 0.77 nm² of the interface, 9.4 Å from its images. Its size is fixed, and its second interface, whose atoms are held, is 13.3 Å away across the Ir. The learned potential PET-MAD proposed forms at the interface from 35 starts. r²SCAN relaxed 5 of those forms, mostly the likeliest to be lowest. The perfect crystal, in a cell of 108 sites, was searched likewise. The starts had the guest both on sites and in holes, and an atom that it replaces goes to the perfect crystal. A guest beside a vacancy wasn't tried, and a large one may lie lower there. Nor was it tried on the sites of the Ru or inside that, where it may lie lower. Relaxations ran to 0.015 eV/Å, looser than the program's default, on 6 k-points with a Gaussian smearing of 0.25 eV. Each energy is a single point on 36 k-points, at a smearing of 0.15 eV, with a search for lower electronic states, extrapolated to no smearing. In those the program solves a few k-points and interpolates to the rest, which isn't its default, and the search's trials take a coarser mesh. The other cells' meshes are about as dense. The other methods are such single points on r²SCAN's lowest structures, scaled to their own volume of Ir: PBEsol (360 eV, lengths × 0.9959) and RPBE (360 eV, lengths × 1.011). Neighbours are an element's atoms up to 1.25 times as far as its nearest. A segregation energy is a form's energy less that of the guest's lowest form in the perfect crystal, so a negative one means that the interface binds it. Whether the guest would dissolve or precipitate isn't tested.", "known_errors": "In our tests on 6 cases at interfaces, twice the area moved the lowest segregation energy by 0.04 eV on average (8% of the mean size, and at most 0.11 eV), and the change in the work of separation by 0.07 eV on average (8% of the mean size, and at most 0.18 eV). Harder searches on other potentials found a form over 0.05 eV lower, in the bulk or at the interface, in none of 20 random cases, and on the faces in 4 of 20. None of those tests had a compound wire or SiO2. ", "lab_check": "Too few measurements could be compared to pass or fail our segregation energies at interfaces. Against the only one, a loosely measured enthalpy at Al's interface with Al₂O₃, r²SCAN bound the guest too weakly, by 57% of the measured size.", "clean_interface": {"method": "r²SCAN", "surface_cells_of_wire_and_partner": [1, 1], "angle_between_their_shortest_lattice_vectors_deg": 0.0, "wire_strain_percent": 0, "partner_principal_strains_percent": [0.5, 0.5], "wire_thickness_A": 13.3, "partner_thickness_A": 8.5, "wire_atoms_in_a_full_layer": 12, "wire_atoms_added_at_the_interface": 0, "wires_outer_layers": [{"atoms": 12, "spacing_from_the_partners_first_layer_A": 2.17}], "pairs_across_the_interface": {"Ir-Ru": {"shortest_A": 2.68, "within_3.44_A": {"pairs_per_nm2": 46.9, "mean_A": 2.68}}}, "work_of_separation_J_m2": 5.48, "work_of_parting_one_layer_within_the_wire_J_m2": 4.76, "found_by": "learned potentials' searches over translations and the number of the wire's atoms, with the lowest forms relaxed in r²SCAN. The orientation and termination were chosen, and the interface was kept sharp."}, "in_the_perfect_crystal": [{"form": "interstitial", "r²SCAN": {"nearest_site_of_the_clean_cell_A": 1.92, "guest_to_neighbours_A": {"Ir": [2.05, 2.05, 2.05, 2.05, 2.05, 2.05]}, "guest_Voronoi_volume_A3": 8.6, "largest_move_of_the_host_A": 0.13, "guest_Bader_charge_e": 0.39}}, {"form": "in place of Ir", "r²SCAN": {"site_without_the_guest": {"neighbours": "12 Ir at a mean 2.72 Å", "Voronoi_volume_A3": 14.2}, "guest_off_that_site_A": 1.4, "guest_to_neighbours_A": {"Ir": [2.04, 2.04, 2.04, 2.04, 2.45]}, "guest_Voronoi_volume_A3": 12.5, "largest_move_of_the_host_A": 0.07, "guest_Bader_charge_e": 0.48, "above_the_lowest_eV": 0.61}}], "at_the_interface": [{"form": "interstitial, 2.2 Å from the plane", "such_places_per_nm2": 15.62, "r²SCAN": {"nearest_site_of_the_clean_cell_A": 1.93, "guest_to_neighbours_A": {"Ir": [2.06, 2.06, 2.06, 2.06, 2.06, 2.06]}, "guest_Voronoi_volume_A3": 8.7, "largest_move_of_the_host_A": 0.14, "guest_Bader_charge_e": 0.36, "segregation_energy_eV": -0.23}}, {"form": "interstitial, 4.4 Å from the plane", "such_places_per_nm2": 15.62, "r²SCAN": {"nearest_site_of_the_clean_cell_A": 1.91, "guest_to_neighbours_A": {"Ir": [2.05, 2.05, 2.05, 2.06, 2.06, 2.06]}, "guest_Voronoi_volume_A3": 8.7, "largest_move_of_the_host_A": 0.14, "guest_Bader_charge_e": 0.39, "segregation_energy_eV": -0.05}}, {"form": "interstitial, on the plane", "such_places_per_nm2": 15.62, "r²SCAN": {"nearest_site_of_the_clean_cell_A": 1.86, "guest_to_neighbours_A": {"Ir": [2.02, 2.02, 2.02], "Ru": [2.06, 2.06, 2.06]}, "guest_Voronoi_volume_A3": 8.5, "largest_move_of_the_host_A": 0.16, "guest_Bader_charge_e": 0.18, "segregation_energy_eV": 0.01}}, {"form": "in place of Ir, 4.1 Å from the plane", "such_places_per_nm2": 15.62, "r²SCAN": {"site_without_the_guest": {"neighbours": "12 Ir at a mean 2.72 Å", "Voronoi_volume_A3": 14.3}, "guest_off_that_site_A": 1.34, "guest_to_neighbours_A": {"Ir": [2.04, 2.04, 2.05, 2.05, 2.51]}, "guest_Voronoi_volume_A3": 12.6, "largest_move_of_the_host_A": 0.07, "guest_Bader_charge_e": 0.47, "segregation_energy_eV": 0.63}}, {"form": "in place of Ir, 1.9 Å from the plane", "such_places_per_nm2": 15.62, "r²SCAN": {"site_without_the_guest": {"neighbours": "3 Ru at a mean 2.68 Å and 9 Ir at a mean 2.73 Å", "Voronoi_volume_A3": 14.1}, "guest_off_that_site_A": 1.37, "guest_to_neighbours_A": {"Ir": [2.05, 2.05, 2.06, 2.06, 2.51]}, "guest_Voronoi_volume_A3": 12.5, "largest_move_of_the_host_A": 0.07, "guest_Bader_charge_e": 0.43, "segregation_energy_eV": 0.97}}], "lowest_form": {"segregation_energy_eV": {"r²SCAN": -0.23, "PBEsol": -0.24, "RPBE": -0.21}, "agreement": "The methods agree on the sign. In r²SCAN, PBEsol and RPBE the interface binds the guest. They span 0.03 eV, or 12% of the largest."}, "cohesion": {"method": "The cell is parted between its two materials by 13 Å of vacuum, with a dipole correction, and relaxed. The change in the work of separation is the guest's energy on the faces less that in its lowest form at the interface (Rice and Wang's measure), so a positive one strengthens it and a negative one embrittles it. This is ideal brittle parting, with no plasticity, and it matters only as far as the guest gathers there. r²SCAN relaxed 4 of the potential's forms on the faces. The two materials stay joined at the cell's second interface.", "lab_check": "This sort missed its lab check, of the sign of a guest's effect on adhesion. With the guest in the lowest form that counted on either face, r²SCAN (in some cases r²SCAN+rVV10) had the right sign in 12 of 13 cases where it lowers a measured adhesion, and in 6 of 11 where it raises one (3 of 11 before we found values on oxides' faces unsound, and stopped counting them). With the guest kept on the wire's face those were 9 of 13 and 9 of 11. Most of the measurements are loose, and a bare face can be far more reactive than a real one.", "doubts": ["Some of these results are doubtful; see the notes after them."], "with_the_guest_on_the_face_of_the_wire": {"form": "added, 1.2 Å beyond the outermost plane of the face of Ir", "r²SCAN": {"guest_to_neighbours_A": {"Ir": [2.01, 2.01, 2.01]}, "largest_move_of_the_host_A": 0.12, "guest_Bader_charge_e": 0.49, "change_in_work_function_eV": -0.01, "segregation_energy_eV": -1.34}, "change_in_work_of_separation_eV_per_guest": {"r²SCAN": -1.11, "PBEsol": -1.04, "RPBE": -0.89}, "at_this_coverage": {"r²SCAN": {"J_m2": -0.23, "percent_of_the_clean_work": -4.2}}, "agreement": "The methods agree on the sign. In r²SCAN, PBEsol and RPBE it lowers the work of separation of the interface. They span 0.22 eV, or 20% of the largest."}, "with_the_guest_on_the_face_of_the_other_material": {"form": "added, 1.2 Å beyond the outermost plane of the face of Ru", "r²SCAN": {"guest_to_neighbours_A": {"Ru": [2.01, 2.01, 2.01]}, "largest_move_of_the_host_A": 0.12, "guest_Bader_charge_e": 0.02, "change_in_work_function_eV": 0.19, "segregation_energy_eV": -1.08}, "change_in_work_of_separation_eV_per_guest": {"r²SCAN": -0.84, "PBEsol": -0.81, "RPBE": -0.63}, "at_this_coverage": {"r²SCAN": {"J_m2": -0.18, "percent_of_the_clean_work": -3.2}}, "agreement": "The methods agree on the sign. In r²SCAN, PBEsol and RPBE it lowers the work of this parting, which isn't the easiest. They span 0.21 eV, or 25% of the largest."}, "notes_on_the_results": {"doubts": ["The clean Ir parts more easily within itself, so this isn't where the joint would break, and its own atoms may also gain by staying on the other face."]}}, "structure": {"about": "The lowest form at the interface, relaxed in r²SCAN, in Å, from the guest outwards. The interface is normal to z.", "cell": [[8.156, 4.709, 0.0], [-8.156, 4.709, 0.0], [0.0, 0.0, 21.83]], "atoms": "B 0.00 0.00 0.00; Ir 1.45 -0.83 -1.21; Ir 0.00 1.67 -1.21; Ir -1.45 -0.83 -1.21; Ir 1.46 0.84 1.19; Ir 0.00 -1.68 1.19; Ir -1.46 0.84 1.19; Ru 0.00 0.00 3.32; Ir -2.74 -1.58 1.13; Ir 2.74 -1.58 1.13; Ir 0.00 3.16 1.13; Ir 2.74 1.58 -1.15; Ir 0.00 -3.16 -1.15; Ir -2.74 1.58 -1.15; Ir 0.00 0.00 -3.39; Ru 2.73 -0.01 3.31; Ru 1.35 2.37 3.31; Ru -1.36 2.37 3.31; Ru 1.37 -2.36 3.31; Ru -1.38 -2.36 3.31; Ru -2.73 -0.01 3.31; Ir 4.09 0.77 1.12; Ir -4.09 0.77 1.12; Ir 4.09 -0.78 -1.14; Ir -4.09 -0.78 -1.14; Ir 1.37 2.36 -3.37; Ir 2.72 0.01 -3.37; Ir 1.36 -2.36 -3.37; Ir -1.37 2.36 -3.37; Ir -1.36 -2.36 -3.37; Ir -2.73 0.01 -3.37; Ru 1.36 0.78 5.41; Ru 0.00 -1.57 5.41; Ru -1.36 0.78 5.41; Ru 4.07 -2.35 3.30; Ru 0.00 4.70 3.30; Ru 4.08 2.35 3.30; Ir 5.44 -1.55 1.12; Ir -5.44 -1.55 1.12; Ir 5.44 1.56 -1.14; Ir -5.44 1.56 -1.14; Ir 4.08 -2.35 -3.36; Ir 0.00 4.71 -3.36; Ir -4.08 -2.35 -3.36; Ir 0.00 -1.57 -5.58; Ir -1.36 0.79 -5.58; Ir 1.36 0.79 -5.58; Ru 2.72 -1.57 5.42; Ru 0.00 3.14 5.42; Ru -2.72 -1.57 5.42; Ru 5.43 0.00 3.30; Ru -5.44 0.00 3.30; Ir 5.44 0.00 -3.36; Ir -5.44 0.00 -3.36; Ir -2.72 -1.57 -5.58; Ir 2.72 -1.57 -5.58; Ir 0.00 3.14 -5.58; Ru 4.08 0.78 5.41; Ru 2.72 3.14 5.41; Ru -4.08 0.78 5.41; Ir 6.78 0.78 1.12; Ir -6.78 0.78 1.12; Ir 6.78 -0.78 -1.14; Ir -6.79 -0.78 -1.14; Ir -4.08 0.78 -5.58; Ir 4.08 0.78 -5.58; Ru 0.00 0.00 7.53; Ru 5.43 -1.57 5.41; Ir -1.36 -0.78 -7.78; Ir 0.00 1.57 -7.79; Ir 1.36 -0.78 -7.79; Ir -5.44 -1.57 -5.58; Ir 5.44 -1.57 -5.58; Ru 1.36 2.35 7.53; Ru 2.72 0.00 7.53; Ru 1.36 -2.36 7.53; Ru -1.36 2.35 7.53; Ru -1.36 -2.36 7.53; Ru -2.72 0.00 7.53; Ir 0.00 -3.14 -7.79; Ir -2.72 1.57 -7.79; Ir 2.72 1.57 -7.79; Ru 6.79 0.78 5.41; Ru -6.80 0.78 5.41; Ir -2.72 -3.14 -7.79; Ir -6.79 0.78 -5.58; Ir -4.08 -0.78 -7.79; Ir 2.72 -3.14 -7.79; Ir -1.36 3.92 -7.79; Ir 4.08 -0.78 -7.79; Ir 1.36 3.92 -7.79; Ir 6.80 0.78 -5.58; Ru 4.07 2.35 7.53; Ru -4.08 2.35 7.53; Ru 5.44 0.00 7.53; Ru -5.44 0.00 7.53; Ru 1.36 0.79 9.63; Ru 0.00 -1.57 9.63; Ru -1.36 0.79 9.63; Ir 0.00 0.00 -10.03; Ru 0.00 3.14 9.63; Ru 2.72 -1.57 9.63; Ru -2.72 -1.57 9.63; Ir 2.72 0.00 -10.03; Ir 1.36 2.35 -10.03; Ir -1.36 2.35 -10.03; Ir 1.36 -2.35 -10.03; Ir -1.36 -2.35 -10.03; Ir -2.72 0.00 -10.03; Ru 1.36 -3.92 9.63; Ru -1.36 -3.92 9.63; Ru 4.08 0.79 9.63; Ru -4.08 0.79 9.63; Ir 0.00 -4.71 -10.03; Ir 4.08 2.35 -10.03; Ir -4.08 2.35 -10.03; Ru 8.15 0.00 7.53; Ru 5.44 -1.57 9.63; Ru -5.44 -1.57 9.63; Ir 5.44 0.00 -10.03; Ir -5.44 0.00 -10.03"}, "run_times": ["relaxations with the learned potential PET-MAD, which propose the guest's sites, 4 runs (108 to 120 atoms): 75 to 210 s each on 16 vCPUs (AMD EPYC, Intel Xeon).", "r²SCAN relaxation, 10 runs (108 to 121 atoms): 135 to 3,058 s each on 8 vCPUs (AMD EPYC, AMD EPYC 9755, Intel Xeon).", "r²SCAN single point, with a search for lower electronic states, in the DFT code, 9 runs (108 to 121 atoms): 302 to 1,528 s each on 16 vCPUs (AMD EPYC, Intel Xeon).", "PBEsol stresses of the perfect crystal, for its lattice, in the DFT code (1 atoms): 5 s on 16 vCPUs (AMD EPYC).", "PBEsol single point, with a search for lower electronic states, in the DFT code, 2 runs (108 to 109 atoms): 196 to 226 s each on 8 vCPUs (AMD EPYC, Intel Xeon).", "RPBE stresses of the perfect crystal, for its lattice, in the DFT code (1 atoms): 5 s on 16 vCPUs (AMD EPYC).", "RPBE single point, with a search for lower electronic states, in the DFT code, 2 runs (108 to 109 atoms): 175 to 339 s each on 8 vCPUs (AMD EPYC, Intel Xeon).", "PBEsol single point, with a search for lower electronic states, in the DFT code, 2 runs (120 to 121 atoms): 484 to 502 s each on 16 vCPUs (Intel Xeon).", "RPBE single point, with a search for lower electronic states, in the DFT code, 2 runs (120 to 121 atoms): 327 to 334 s each on 16 vCPUs (AMD EPYC).", "r²SCAN relaxation (120 atoms): 16 s on one H200.", "r²SCAN relaxation, 5 runs (120 to 121 atoms): 433 to 1,020 s each on 16 vCPUs (AMD EPYC, Intel Xeon).", "r²SCAN single point, with a search for lower electronic states, in the DFT code (120 atoms): 90 s on one H200.", "r²SCAN single point, with a search for lower electronic states, in the DFT code, in which at least one calculation stopped for want of memory, 3 runs: 183 to 340 s each on 16 vCPUs (AMD EPYC, Intel Xeon).", "r²SCAN single point, with a search for lower electronic states, in the DFT code, 3 runs (121 atoms): 994 to 1,537 s each on 32 vCPUs (Intel Xeon).", "PBEsol single point, with a search for lower electronic states, in the DFT code, 4 runs (120 to 121 atoms): 32 to 49 s each on one H100.", "RPBE single point, with a search for lower electronic states, in the DFT code, 4 runs (120 to 121 atoms): 33 to 36 s each on one H100."]}